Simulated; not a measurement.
{"formula": "Na(CH4ON2)Cl·H2O", "space_group": "C2", "property": "large polarons", "method": {"name": "r²SCAN+rVV10, by Fröhlich's model and Feynman's solution of it, from the band masses, the Born charges and the vibrations at Γ, with the response to a field in r²SCAN", "program": "dft", "known_error": "In our tests on six simple semiconductors and halides, the electrons' coupling lay within 20% of the value that follows from measurements in five (listed by Devreese, arXiv:cond-mat/0004497) and was half of it in CuCl (whose measured phonon we took from memory), and holes, edges of d or f bands and compounds of Pb, Bi or Po weren't tested."}, "notes": ["Masses are in electron masses, at the polar phonons' energy from each band edge, and α is the Fröhlich coupling. The model leaves out short-range forces, which can trap a carrier whatever its α.", "Here k is in the reciprocal vectors of the cell that is given.", "The remaining notes are on the crystal's structure and ground state.", "The gap in r²SCAN+rVV10 is typically 20 to 30% too narrow, by our tests."], "caution": "Some of these results are doubtful; see the notes after them.", "values": {"electron_frohlich_coupling": 2.71, "electron_polaron_binding_meV": 141, "electron_polaron_mass_m_e": 0.99, "hole_frohlich_coupling": 9.76, "hole_polaron_binding_meV": null, "hole_polaron_mass_m_e": null, "mean_longitudinal_polar_phonon_meV": 50}, "structure": {"cell": {"a": 18.275, "b": 5.074, "c": 6.353, "beta": 109.27}, "sites": [["Na", "4c", 0, 0, 0.2379], ["C", "4c", 0.1622, 0.7943, 0.1704], ["O", "2a", 0, 0.3517, 0], ["O", "2b", 0, 0.6836, 0.5], ["O", "4c", 0.0895, 0.8001, 0.0839], ["N", "4c", 0.1976, 0.6233, 0.3338], ["N", "4c", 0.2073, 0.963, 0.105], ["H", "4c", 0.0433, 0.4763, 0.0413], ["H", "4c", 0.0441, 0.563, 0.5461], ["H", "4c", 0.165, 0.4971, 0.389], ["H", "4c", 0.1823, 0.0683, 0.9642], ["H", "4c", 0.2559, 0.6006, 0.3861], ["H", "4c", 0.2343, 0.4527, 0.8289], ["Cl", "4c", 0.117, 0.2161, 0.6066]], "relaxed_in": "r²SCAN+rVV10", "starting_structure": "a measured one from the Crystallography Open Database"}, "ground_state": {"method": "r²SCAN+rVV10", "program": "dft", "energy_above_hull_meV_per_atom": 20, "magnetic_order": "none"}, "notes_on_the_results": {"notes": ["ε∞ is 2.31 and ε₀ is 4.28, and 1/ε∞ − 1/ε₀, as a mean over directions, is 0.200. The longitudinal polar modes that screen most lie between 23 and 202 meV. One mean stands for them only roughly.", "Electrons, at Γ: the conductivity mass is 0.57, and α uses ⟨√m⟩² = 0.57. Summed over the polar modes, α is 2.71, and with a mean phonon of 50 meV the length √(ħ/2mω) is 11.5 Å. The polaron is bound by 141 meV, and its mass is 0.99.", "Holes, at a point near k = (1, 0.4, 0): the conductivity mass is 5.8, and α uses ⟨√m⟩² = 7.6. Summed over the polar modes, α is 9.76, and with a mean phonon of 49 meV the length √(ħ/2mω) is 3.2 Å. The polaron is bound by 642 meV, and its mass is 2100. With the band's anisotropy, the coupling is taken to add to the polaron's mass as α = 12.70 would in a round band. By direction and band, the masses run from about 3.2 to 35 or more, so one mass stands for them only roughly. The polaron's binding and mass count as no value, since so strongly coupled a carrier may well trap itself and hop, which a large polaron's model doesn't describe.", "The remaining notes are on the crystal's structure and ground state.", "Its volume ends 6% smaller than in the measured structure from which it began. The calculation leaves out thermal and zero-point expansion."]}, "run_times": {"this_property": ["r²SCAN+rVV10 finite-difference Γ-point phonons with their ground state (26 atoms, 36 k-points): 4.0 min on 16 vCPUs (AMD EPYC).", "r²SCAN DFPT permittivity and Born charges with their ground state (26 atoms, 36 k-points, further k-points of its own for the field's response): 12 s on 16 vCPUs (AMD EPYC).", "r²SCAN+rVV10 single point with band energies, 2 runs (26 atoms, 36 k-points): 14 s (bands at 105 k-points) and 17 s (bands at 196 k-points) on 16 vCPUs (AMD EPYC).", "Together these used 75 vCPU-minutes."]}}